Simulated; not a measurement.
{"formula": "MnCoAlSi", "space_group": "Pmmm", "property": "magnetic ground state among collinear orders", "method": {"name": "r²SCAN", "program": "dft", "known_error": "On metals of V to Ni other than oxides and halides in our tests, it told rightly whether a magnet has a net moment or is an antiferromagnet in 82 of 96, made strong magnets' net moments 14% too large on average, and gave moments to 13 of 22 that have no magnetic order. Its competing phases and elements may have used any of our builds. Put on one zero, their energies agreed within 0.13 meV per atom in nine of ten, but about one magnetic run in fifty ended in another state."}, "notes": ["The moments are spins alone, and a site's is that within a sphere whose radius is about 0.4 of its atom's shortest bond.", "Moments that are too large can reverse the polarisation's sign, as they do in iron.", "r²SCAN puts the magnetic metals Cr, Fe and Co too low in energy beside many of their compounds, so one that has been made can seem unstable, most of all where that element is among its competing phases.", "In our tests r²SCAN made most magnetic metals' net moments too large, a few by over half. A weak moment can be several times too large, and even a large one may not be real."], "caution": "Some of these results are doubtful; see the notes after them.", "values": {"magnetic_order": "ferrimagnetic", "kind_of_order_is_decided_in_this_method": true, "net_moment_μB_per_formula_unit": 0.75, "magnetisation_T": 0.2, "site_moments_μB": {"Mn": 1.37, "Co": -0.69, "Si": -0.04}, "spin_polarisation_at_fermi_level_percent": -66, "list_of_orders": [{"order": "the ground state's order (spins opposed in none of the Mn–Mn pairs at 2.78 Å, all of the Co–Mn pairs at 2.83 Å, none of the Mn–Mn pairs at 3.97 Å and none at 4.03 Å)", "energy_meV_per_magnetic_atom": 0}, {"order": "spins opposed in none of the Mn–Mn pairs at 2.78 Å, half of the Co–Mn pairs at 2.83 Å, all of the Mn–Mn pairs at 3.97 Å and all at 4.03 Å (1.1 μB on Mn and 0.2 μB on Co)", "energy_meV_per_magnetic_atom": 35}, {"order": "spins opposed in none of the Mn–Mn pairs at 2.78 Å, none at 3.97 Å and all at 4.03 Å (1.1 μB on Mn and no moment on Co)", "energy_meV_per_magnetic_atom": 37}, {"order": "spins opposed in all of the Mn–Mn pairs at 2.78 Å, all at 3.97 Å and all at 4.03 Å (0.9 μB on Mn and no moment on Co)", "energy_meV_per_magnetic_atom": 87}]}, "structure": {"cell": {"a": 2.781, "b": 3.967, "c": 4.026}, "sites": [["Mn", "1a", 0, 0, 0], ["Co", "1g", 0, 0.5, 0.5], ["Al", "1d", 0.5, 0, 0.5], ["Si", "1f", 0.5, 0.5, 0]], "relaxed_in": "r²SCAN", "starting_structure": "a calculated one from the Alexandria database"}, "ground_state": {"method": "r²SCAN", "program": "dft", "energy_above_hull_meV_per_atom": 105}, "notes_on_the_results": {"notes": ["By their coarse meshes of k-points, the list's energies can be several meV off.", "The polarisation is averaged over about 0.1 eV, and is negative since it favours the minority spin.", "Spins are parallel out to 2.78 Å, and opposed in all of the Co–Mn pairs at 2.83 Å and in all at 3.97 Å.", "This is the lowest state found from 16 collinear starts. The list's distances and energies, per Mn or Co atom, are from rougher runs with fewer k-points, on the structure relaxed from parallel spins. Some spins of a parallel start turned over by themselves, so there is no relaxed parallel state to compare with. The list leaves out further states, from +38 up."]}}